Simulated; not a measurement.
{"formula": "La2O2(CN2)", "space_group": "P-3m1", "property": "elastic stiffness", "method": {"name": "r²SCAN, from the stresses under strains of about 1% with the atoms relaxed, at 0 K", "program": "dft", "known_error": "In our tests of r²SCAN on semiconductors and insulators without moments, the bulk modulus was typically 6% from the measured one (167 crystals), and the shear modulus 4%, mostly too high (57)."}, "notes": ["The constants are the independent ones, in Voigt's notation, with x along a and y in the plane of a and b.", "The first three moduli are a polycrystal's, as Hill's means of Reuss's and Voigt's bounds, and they give the sound speeds and the Debye temperature. The hydrostatic bulk modulus is a single crystal's, in the limit of zero pressure. The minimum conductivity is Cahill's estimate of what vibrations alone would carry in the same solid fully disordered, at high temperature, and isn't the crystal's.", "An elastically stable crystal can still have unstable vibrations.", "The remaining notes are on the crystal's structure and ground state.", "The gap in r²SCAN is typically 20 to 30% too narrow, by our tests."], "caution": "Some of these results are doubtful; see the notes after them.", "structure": {"cell": {"a": 3.999, "c": 8.404}, "sites": [["La", "2d", "1/3", "2/3", 0.3173], ["C", "1a", 0, 0, 0], ["O", "2d", "1/3", "2/3", 0.6034], ["N", "2c", 0, 0, 0.1462]], "relaxed_in": "r²SCAN", "starting_structure": "a calculated one, made by putting other elements into a structure from the Materials Project or the Crystallography Open Database and relaxing it with the learned potential PET-OMat"}, "values": {"bulk_modulus_GPa": 105, "shear_modulus_GPa": 19.4, "young_modulus_GPa": 54.8, "poisson_ratio": 0.41, "elastically_stable": true, "elastic_constants_GPa": {"C11": 159, "C12": 74.8, "C13": 75.7, "C33": 174, "C44": 5.1, "C14": -1.8}, "density_g_per_cm3": 4.99, "hydrostatic_bulk_modulus_GPa": 105, "bulk_modulus_bounds_GPa": [105, 105], "shear_modulus_bounds_GPa": [10.7, 28.1], "universal_anisotropy_index": 8.1, "bulk_over_shear_modulus": 5.4, "young_moduli_along_x_y_z_GPa": [111, 111, 125], "linear_compressibilities_along_x_y_z_per_TPa": [3.37, 3.37, 2.82], "longitudinal_sound_speed_km_per_s": 5.12, "transverse_sound_speed_km_per_s": 1.97, "mean_sound_speed_km_per_s": 2.24, "debye_temperature_K": 261, "minimum_lattice_thermal_conductivity_W_per_m_K": 0.77}, "ground_state": {"method": "r²SCAN", "program": "dft", "energy_above_hull_meV_per_atom": 0, "magnetic_order": "none"}, "notes_on_the_results": {"notes": ["The crystal is so anisotropic that its polycrystal's shear modulus, and what follows from that, is only a rough guide."]}, "run_times": {"this_property": ["r²SCAN relaxation in a fixed cell for the elastic constants, 4 runs (7 atoms, 243 k-points): from 6 s (4 steps) to 12 s (5 steps) on 16 vCPUs (AMD EPYC), summing to 37 s.", "r²SCAN relaxation in a fixed cell for the elastic constants (7 atoms, 243 k-points, 1 step): 7 s on 4 vCPUs (AMD EPYC).", "Together these used 10 vCPU-minutes."]}}